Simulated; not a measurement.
{"formula": "KScGe2Br8", "space_group": "P-1", "property": "effective masses", "method": {"name": "r²SCAN+rVV10 without spin–orbit coupling or phonons, as the bare bands' conductivity masses, averaged over each edge's carriers at 300 K", "program": "The DFT code and BoltzTraP2 26.3.1", "known_error": "We have no test on bands as narrow as its holes', whose masses depend strongly on the functional, and whose real carriers often hop as small polarons, while in our tests the electrons' masses of 12 semiconductors were 8% off HSE06's."}, "notes": ["A carrier's mass is the harmonic mean over directions.", "The distance to the next band is the least at one k-point, among the states within 0.1 eV of the edge.", "Coordinates of k are in the reciprocal axes of the conventional cell.", "The remaining notes are on the crystal's structure and ground state.", "The gap of a halide in r²SCAN+rVV10 is typically 25 to 35% too narrow, by our tests."], "caution": "Some of these results are doubtful; see the notes after them.", "values": {"electron_mass_mₑ": 1.5, "electron_masses_by_direction_mₑ": {"at 6° from [1−1−1]": 0.67, "at 25° from [111]": 2.0, "at 7° from [01−1]": 28}, "electron_mass_within_layers_mₑ": 1.3, "electron_density_of_states_mass_mₑ": 3.3, "effective_density_of_conduction_states_at_300_K_per_cm3": 1.5e+20, "conduction_bottom_at": "zone-boundary point k = (0.5, 0, 0)", "distance_to_the_next_conduction_band_eV": 0.1, "hole_mass_mₑ": 3.1, "hole_masses_by_direction_mₑ": {"at 22° from a": 1.8, "at 24° from the normal to the ac plane": 2.9, "at 19° from [101]": 10}, "hole_mass_within_layers_mₑ": 3.1, "hole_density_of_states_mass_mₑ": 5.5, "effective_density_of_valence_states_at_300_K_per_cm3": 3.2e+20, "valence_top_at": "Γ", "distance_to_the_next_valence_band_eV": 0.11}, "structure": {"cell": {"a": 6.263, "b": 7.408, "c": 8.291, "alpha": 92.64, "beta": 102.32, "gamma": 96.61}, "sites": [["K", "1a", 0, 0, 0], ["Sc", "1b", 0, 0, 0.5], ["Ge", "2i", 0.473, 0.618, 0.251], ["Br", "2i", 0.1466, 0.7067, 0.3821], ["Br", "2i", 0.2229, 0.2195, 0.3462], ["Br", "2i", 0.2568, 0.6177, 0.9677], ["Br", "2i", 0.3496, 0.0493, 0.7612]], "relaxed_in": "r²SCAN+rVV10", "starting_structure": "a calculated one from the Alexandria database"}, "ground_state": {"method": "r²SCAN+rVV10", "program": "dft", "energy_above_hull_meV_per_atom": 52, "magnetic_order": "none"}, "notes_on_the_results": {"notes": ["HSE06 puts the conduction bottom at zone-boundary point k = (−0.5, 0.5, 0.5), so the electrons' masses may differ from these."]}, "run_times": {"this_property": ["r²SCAN+rVV10 single point with band energies, 5 runs (12 atoms, 30 k-points): from 18 s (bands at 271 k-points) to 25 s (bands at 320 k-points) on 16 vCPUs (Intel Xeon), summing to 1.8 min.", "r²SCAN+rVV10 single point with band energies (12 atoms, 30 k-points, bands at 1 k-point): 11 s on 4 vCPUs (Intel Xeon).", "BoltzTraP2, band interpolation and Boltzmann transport (12 atoms, 7 bands, 609 irreducible k-points): 12 s on 4 vCPUs (AMD EPYC).", "Together these used 30 vCPU-minutes."]}}